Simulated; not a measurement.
{"formula": "NaCu2O2", "space_group": "Pnma", "property": "magnetic ground state among collinear orders", "method": {"name": "r²SCAN", "program": "dft", "known_error": "On insulators without a U in our tests, it told rightly whether a magnet has a net moment or is an antiferromagnet in 124 of 135, missed measured ordered moments by 0.4 μB on average, and gave an order to 9 of 22 that really have none. Its competing phases and elements may have used one too. Put on one zero, their energies agreed within 0.13 meV per atom in nine of ten, but about one magnetic run in fifty ended in another state."}, "notes": ["The moments are spins alone, and a site's is that within a sphere whose radius is about 0.4 of its atom's shortest bond.", "A label such as Cu2 counts that element's sites, in the structure's order."], "caution": "Some of these results are doubtful; see the notes after them.", "values": {"magnetic_order": "antiferromagnetic", "kind_of_order_is_decided_in_this_method": true, "net_moment_μB_per_formula_unit": 0.0, "site_moments_μB": {"Cu2": [0.6, -0.6], "O1": [0.18, -0.18, 0.0], "O2": [0.17, -0.17, 0.0]}, "list_of_orders": [{"order": "the ground state's order (spins opposed in half of the Cu2–Cu2 pairs at 2.93 Å, 1/4 at 3.72 Å and half at 4.75 Å)", "energy_meV_per_magnetic_atom": -4.4}, {"order": "spins opposed in none of the Cu2–Cu2 pairs at 2.93 Å, none at 3.72 Å and half at 4.75 Å", "energy_meV_per_magnetic_atom": -1.5}, {"order": "spins opposed in none of the Cu2–Cu2 pairs at 2.93 Å, all at 3.72 Å and half at 4.75 Å", "energy_meV_per_magnetic_atom": -1.5}, {"order": "spins opposed in none of the Cu2–Cu2 pairs at 2.93 Å, all at 3.72 Å and all at 4.75 Å", "energy_meV_per_magnetic_atom": -0.9}, {"order": "parallel spins", "energy_meV_per_magnetic_atom": 0}, {"order": "spins opposed in all of the Cu2–Cu2 pairs at 2.93 Å, half at 3.72 Å and half at 4.75 Å", "energy_meV_per_magnetic_atom": 11.2}]}, "structure": {"cell": {"a": 6.137, "b": 2.929, "c": 13.158}, "sites": [["Na", "4c", 0.154, 0.25, 0.0767], ["Cu", "4c", 0.1057, 0.25, 0.7575], ["Cu", "4c", 0.1405, 0.25, 0.3877], ["O", "4c", 0.0714, 0.25, 0.6193], ["O", "4c", 0.1424, 0.25, 0.8971]], "relaxed_in": "r²SCAN", "starting_structure": "a calculated one from the Materials Project"}, "measured": ["The measured magnetic order is antiferromagnetic, in a spiral, at 3 K, by resonant magnetic x-ray scattering, on a single crystal (Leininger et al., arXiv:0912.0168, 2009).", "The measured ordered moment of its Cu atoms is 0.56 μB, on the magnetic Cu²⁺ site, by neutron diffraction (quoted by Choi et al., arXiv:cond-mat/0511116, 2005).", "A real order can be non-collinear, or repeat over a longer distance than any of the few arrangements that are calculated.", "An ordered moment that is measured by neutrons includes the orbital part, and in an antiferromagnet is lowered by zero-point fluctuations of the spins, while a calculated one is the spin within a sphere."], "ground_state": {"method": "r²SCAN", "program": "dft", "energy_above_hull_meV_per_atom": 0}, "notes_on_the_results": {"notes": ["By their coarse meshes of k-points, the list's energies can be several meV off.", "Spins are opposed in half of the Cu2–Cu2 pairs at 2.93 Å and in 1/4 at 3.72 Å. The spins form (210) layers 2.1 Å apart, two up and two down.", "This is the lowest state found from 12 collinear starts. The list's distances and energies, per magnetic atom, are from rougher runs with fewer k-points, on the structure relaxed from parallel spins. With the two compared states relaxed and with the full k-points, this state lies 5.1 meV per magnetic atom below parallel spins. The list leaves out further states, from −0.6 up. The atoms that count as magnetic here are half of the Cu.", "By our own fit to the orders' energies, the couplings compete. So a non-collinear order, which this search leaves out, is likely to be lower.", "Without a U, the gap in r²SCAN of a compound with moments on an open d shell can be several times too narrow."]}}